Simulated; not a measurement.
{"material": "amorphous SiO₂/largely crystalline HfO₂ with an oxide layer of 75% Nb and 25% La", "family": "dipole layers between amorphous silica and largely crystalline hafnia", "design": {"dopant": "Nb", "codopant": "La", "share": 25}, "added_cations_1e14_per_cm2": {"La": 1.81, "Nb": 5.44}, "method": "Learned potentials made this structure. NEP89 quenched the two films, and PET-MAD relaxed them, and then, with every mass set to 25 u, melted the middle of the stack at 5000 K, held it at 3200 K for 4.5 ps, cooled it to 1400 K in 9 ps and then to 100 K, and relaxed it. r²SCAN at 500 eV (PAW, Γ point, dipole correction) then relaxed it for up to 12 steps, towards 0.12 eV/Å. Atoms tagged 0 stayed where the potentials put them, and those tagged 2 moved as one body. The undoped stacks' and crystalline oxides' values were calculated beforehand in the DFT code, with the same PAW files. A threshold shift is the vacuum step of a blank, which is the same stack with a layer of HfO₂, less this stack's.", "check_against_measurements": "This method missed its check: for six elements, differences between mean shifts were 0.32 V off, where 0.25 was allowed and predicting no change gives 0.44. That supports a large change's direction, and not its size. The other quantities are unchecked. No measured shift was compared for Nb.", "limits": "There is no silicon channel, gate metal or fixed charge, and the layer was put at the interface by hand. The potentials have no explicit long-range electrostatics. PET-MAD's energies favour large dipoles more than r²SCAN's do, so it probably exaggerates differences between layers. The slab's free faces can set its gap. The melt's height is fixed by an assumed volume for each oxide, which the added thickness mostly repeats.", "note": "This is one small glass. Its step scatters from glass to glass by 0.6 to 1.2 V, depending on the layer, so only the mean of many is a prediction. A state's shares are as the DFT code divides it among the atoms, and another division would give other shares.", "zero_of_the_shifts": "The blank only adds HfO₂ to HfO₂, which should shift nothing, yet its vacuum step lies 0.26 ± 0.05 V from that of the stack with no layer, for an unknown cause. So the zero of these shifts is unsure by about that much, and those from the blank were mostly more negative than the measured ones. This layer's mean shift is negative from the blank and positive from the stack with no layer, so the calculation doesn't show which way it moves a threshold.", "threshold_shift_of_all_cells_V": {"mean": -0.256, "standard_error": 0.071, "cells": 127, "mean_from_the_stack_with_no_layer": 0.009}, "r2SCAN": {"vacuum_step_hafnia_less_silica_eV": -1.942, "slab_gap_eV": 2.938, "highest_filled_state_shares": {"O": 0.94, "Si": 0.03, "Hf": 0.0, "Nb": 0.0, "La": 0.03}, "lowest_empty_state_shares": {"O": 0.3, "Si": 0.01, "Hf": 0.02, "Nb": 0.67, "La": 0.0}, "threshold_shift_V": 0.944, "largest_force_left_eV_per_angstrom": 0.09, "dopants": {"La": {"effective_coordination_number": 3.72, "oxygen_bond_angstrom": 2.327, "share_of_its_oxygens_on_Si": 0.88, "share_of_its_oxygens_on_Hf": 0.12}, "Nb": {"effective_coordination_number": 5.09, "oxygen_bond_angstrom": 1.947, "share_of_its_oxygens_on_Si": 0.11, "share_of_its_oxygens_on_Hf": 0.85}}, "Si_O_Si_bridges": 41, "oxygens_on_one_Si": 14, "O_O_bonds": 0}, "structure_from_the_learned_potentials": {"cell_angstrom": [10.5, 10.5, 30.0], "elements": "O O Si Si Si Si O Si O O O Si O O O O O O O O Si Si Si Si O O O O O O O Si O O O O O O Si O Si O O O Si Si Si Si O O Si Si Si O O O Si O O O O O O Si Si Si O O O O O O Hf O O O Hf O Hf O O Hf Hf O Hf O O O O Hf O Hf Hf O O O O O O O O O O O O O O O O Hf O O Hf Hf O Hf O O O O Hf Hf Hf O Hf Hf Hf Hf O O O O O O Hf O O O O Hf Hf O O Hf O O Nb O O O O O O O O O Nb O O O Nb La O O La O Nb Nb O Nb", "tags": "01000011111001110101001001000010001001101101101111101111101100010011000011211122222122212221112211222121211111121222211212121221121122211211212111111111111111111111111111", "positions_angstrom": [[1.488, 1.186, 7.079], [3.412, 1.438, 9.882], [5.208, 3.607, 6.423], [2.001, 6.512, 8.644], [0.108, 1.765, 7.773], [2.524, 10.424, 6.853], [6.976, 4.861, 14.151], [9.756, 8.343, 12.221], [9.537, 9.49, 13.396], [9.852, 2.798, 16.677], [8.556, 4.417, 11.937], [10.142, 4.735, 8.073], [2.964, 9.984, 8.371], [7.13, 8.917, 10.842], [4.589, 9.56, 10.373], [8.407, 7.448, 12.544], [0.076, 7.246, 5.279], [0.206, 8.15, 15.98], [6.92, 10.474, 6.291], [4.946, 10.251, 12.838], [5.449, 0.636, 6.625], [6.545, 5.991, 6.564], [8.002, 3.886, 13.367], [3.738, 6.014, 6.288], [5.057, 3.62, 8.039], [6.777, 3.866, 9.958], [7.717, 6.801, 5.808], [5.443, 2.107, 5.946], [2.614, 6.814, 5.455], [1.752, 9.341, 5.921], [2.139, 7.24, 10.058], [5.653, 4.68, 9.102], [9.348, 0.839, 7.264], [1.266, 7.563, 7.647], [8.209, 0.685, 10.687], [9.539, 5.99, 7.252], [3.376, 6.123, 7.872], [3.09, 8.384, 12.23], [8.024, 4.752, 10.467], [9.103, 8.836, 6.394], [4.584, 8.968, 11.907], [0.609, 1.789, 9.336], [10.342, 3.314, 7.293], [1.649, 1.387, 11.769], [0.48, 1.83, 20.902], [9.23, 7.217, 6.208], [3.388, 4.426, 11.279], [10.455, 3.518, 15.372], [4.487, 5.048, 10.204], [9.192, 4.587, 9.38], [1.916, 2.033, 10.323], [4.172, 0.146, 9.25], [2.129, 7.19, 11.675], [7.25, 2.495, 13.134], [7.337, 6.243, 10.581], [5.593, 7.668, 12.195], [7.091, 7.471, 11.569], [7.96, 9.428, 8.488], [2.225, 3.63, 10.446], [9.652, 8.954, 10.699], [6.523, 4.466, 5.997], [3.907, 4.44, 5.86], [3.986, 0.092, 6.105], [8.316, 9.73, 10.061], [1.427, 7.761, 6.031], [8.323, 10.082, 7.062], [9.388, 3.74, 14.231], [3.938, 3.42, 12.404], [5.176, 6.732, 6.097], [1.083, 5.178, 8.684], [6.45, 5.825, 8.215], [5.37, 0.556, 8.244], [7.683, 1.752, 20.556], [6.937, 2.74, 16.102], [7.576, 4.195, 22.899], [2.239, 8.095, 20.81], [5.773, 9.626, 19.251], [7.887, 8.382, 18.844], [7.577, 7.976, 24.278], [0.581, 6.729, 22.696], [4.076, 4.2, 22.908], [5.827, 5.311, 23.182], [4.074, 7.978, 24.283], [0.973, 10.357, 15.055], [5.827, 0.067, 23.19], [0.576, 4.199, 22.908], [9.326, 1.43, 24.67], [5.891, 0.361, 21.029], [2.325, 1.434, 24.678], [4.076, 2.73, 24.302], [5.826, 1.432, 24.668], [0.464, 6.944, 20.612], [7.623, 6.9, 20.578], [0.446, 8.52, 19.008], [2.326, 9.127, 24.714], [2.326, 3.879, 24.721], [9.502, 10.339, 17.411], [2.146, 10.24, 17.554], [9.323, 3.875, 24.72], [0.579, 9.453, 22.898], [4.069, 1.481, 22.715], [8.414, 0.714, 15.246], [2.325, 6.684, 24.661], [3.864, 5.942, 18.883], [7.575, 1.477, 22.713], [0.781, 5.695, 18.968], [5.823, 8.558, 17.459], [1.729, 2.784, 20.532], [5.778, 5.573, 21.02], [2.392, 4.39, 19.468], [9.287, 5.686, 21.05], [4.064, 6.729, 22.697], [2.293, 9.722, 19.531], [0.578, 7.977, 24.283], [5.828, 9.123, 24.71], [2.326, 0.073, 23.195], [7.576, 9.45, 22.892], [2.344, 5.586, 21.09], [4.229, 0.474, 19.083], [4.075, 9.454, 22.898], [4.239, 7.214, 17.165], [0.576, 2.73, 24.302], [4.263, 1.694, 20.665], [9.328, 6.68, 24.65], [8.224, 1.766, 17.152], [9.326, 5.31, 23.182], [2.326, 5.317, 23.187], [4.052, 7.044, 20.589], [5.87, 8.138, 20.634], [5.829, 3.876, 24.72], [7.564, 3.066, 18.845], [2.653, 0.347, 21.135], [5.824, 6.682, 24.648], [0.578, 1.482, 22.715], [7.576, 2.728, 24.298], [4.156, 2.98, 15.231], [8.855, 0.042, 20.982], [9.325, 9.12, 24.708], [0.506, 0.505, 19.884], [0.388, 6.46, 17.143], [9.328, 0.067, 23.191], [3.682, 5.532, 15.864], [7.575, 6.723, 22.694], [5.795, 4.25, 15.639], [4.132, 3.482, 19.726], [6.043, 6.316, 16.327], [7.424, 7.395, 17.062], [2.322, 3.528, 17.593], [0.648, 7.509, 12.31], [1.393, 2.88, 14.827], [5.387, 4.125, 17.63], [2.196, 7.396, 17.207], [7.478, 0.504, 18.833], [3.944, 8.482, 19.015], [6.067, 2.887, 20.867], [2.675, 5.713, 12.056], [6.047, 4.257, 19.32], [7.004, 5.924, 18.891], [9.319, 8.157, 20.781], [9.551, 2.539, 20.8], [2.698, 3.954, 15.894], [7.36, 0.406, 12.809], [8.098, 8.491, 15.732], [0.715, 4.957, 15.851], [3.202, 1.508, 13.292], [3.712, 8.649, 15.667], [9.597, 9.793, 15.393], [9.376, 9.649, 19.381], [8.943, 6.308, 17.182], [1.998, 9.133, 16.15]]}, "structure_after_r2SCAN": {"cell_angstrom": [10.5, 10.5, 30.0], "elements": "O O Si Si Si Si O Si O O O Si O O O O O O O O Si Si Si Si O O O O O O O Si O O O O O O Si O Si O O O Si Si Si Si O O Si Si Si O O O Si O O O O O O Si Si Si O O O O O O Hf O O O Hf O Hf O O Hf Hf O Hf O O O O Hf O Hf Hf O O O O O O O O O O O O O O O O Hf O O Hf Hf O Hf O O O O Hf Hf Hf O Hf Hf Hf Hf O O O O O O Hf O O O O Hf Hf O O Hf O O Nb O O O O O O O O O Nb O O O Nb La O O La O Nb Nb O Nb", "tags": "01000011111001110101001001000010001001101101101111101111101100010011000011211122222122212221112211222121211111121222211212121221121122211211212111111111111111111111111111", "positions_angstrom": [[1.488, 1.186, 7.079], [3.42, 1.41, 9.951], [5.208, 3.607, 6.423], [2.001, 6.512, 8.644], [0.108, 1.765, 7.773], [2.524, 10.424, 6.853], [7.617, 4.928, 14.117], [9.91, 8.312, 12.116], [9.901, 9.52, 13.237], [10.466, 2.907, 16.492], [8.837, 4.381, 11.798], [10.142, 4.735, 8.073], [2.964, 9.984, 8.371], [7.216, 8.922, 10.856], [4.637, 9.53, 10.334], [8.53, 7.526, 12.554], [0.076, 7.246, 5.279], [0.885, 8.194, 15.787], [6.92, 10.474, 6.291], [5.152, 10.221, 12.773], [5.449, 0.636, 6.625], [6.545, 5.991, 6.564], [8.506, 3.874, 13.284], [3.738, 6.014, 6.288], [5.057, 3.62, 8.039], [6.768, 3.893, 10.007], [7.717, 6.801, 5.808], [5.443, 2.107, 5.946], [2.614, 6.814, 5.455], [1.752, 9.341, 5.921], [2.231, 7.227, 10.05], [5.653, 4.68, 9.102], [9.348, 0.839, 7.264], [1.266, 7.563, 7.647], [8.374, 0.64, 10.684], [9.539, 5.99, 7.252], [3.376, 6.123, 7.872], [3.219, 8.377, 12.226], [8.072, 4.736, 10.443], [9.103, 8.836, 6.394], [4.726, 8.944, 11.865], [0.619, 1.803, 9.333], [10.342, 3.314, 7.293], [1.612, 1.384, 11.766], [1.23, 1.874, 20.678], [9.23, 7.217, 6.208], [3.443, 4.412, 11.286], [11.045, 3.575, 15.153], [4.497, 5.061, 10.193], [9.145, 4.529, 9.293], [1.905, 2.041, 10.332], [4.172, 0.146, 9.25], [2.261, 7.175, 11.66], [7.65, 2.523, 13.174], [7.466, 6.247, 10.608], [5.695, 7.621, 12.172], [7.208, 7.475, 11.584], [7.96, 9.428, 8.488], [2.258, 3.628, 10.474], [9.737, 8.862, 10.586], [6.523, 4.466, 5.997], [3.907, 4.44, 5.86], [3.986, 0.092, 6.105], [8.398, 9.694, 10.033], [1.427, 7.761, 6.031], [8.323, 10.082, 7.062], [9.972, 3.707, 13.993], [4.035, 3.42, 12.398], [5.176, 6.732, 6.097], [1.083, 5.178, 8.684], [6.45, 5.825, 8.215], [5.37, 0.556, 8.244], [8.413, 1.803, 20.351], [7.548, 2.713, 15.987], [8.332, 4.239, 22.672], [2.99, 8.155, 20.598], [6.512, 9.667, 19.036], [8.596, 8.452, 18.658], [8.333, 8.02, 24.051], [1.337, 6.773, 22.469], [4.832, 4.244, 22.681], [6.583, 5.355, 22.955], [4.83, 8.022, 24.057], [1.613, 10.338, 14.765], [6.583, 0.111, 22.964], [1.332, 4.243, 22.681], [10.082, 1.474, 24.444], [6.623, 0.405, 20.814], [3.081, 1.478, 24.451], [4.832, 2.774, 24.075], [6.582, 1.476, 24.441], [1.228, 6.987, 20.38], [8.387, 6.971, 20.363], [1.206, 8.567, 18.802], [3.082, 9.171, 24.488], [3.082, 3.923, 24.494], [10.21, 10.359, 17.243], [2.841, 10.271, 17.303], [10.079, 3.919, 24.493], [1.335, 9.497, 22.671], [4.825, 1.525, 22.488], [9.038, 0.717, 15.144], [3.081, 6.728, 24.434], [4.584, 5.985, 18.659], [8.331, 1.521, 22.486], [1.541, 5.76, 18.737], [6.545, 8.59, 17.243], [2.469, 2.833, 20.295], [6.517, 5.613, 20.808], [3.132, 4.438, 19.211], [10.035, 5.735, 20.822], [4.82, 6.773, 22.471], [3.04, 9.767, 19.297], [1.334, 8.021, 24.056], [6.584, 9.167, 24.483], [3.082, 0.117, 22.969], [8.332, 9.494, 22.665], [3.096, 5.625, 20.861], [4.953, 0.512, 18.866], [4.83, 9.498, 22.671], [4.94, 7.266, 16.921], [1.332, 2.774, 24.076], [4.986, 1.734, 20.442], [10.083, 6.724, 24.423], [8.898, 1.8, 16.977], [10.082, 5.354, 22.955], [3.082, 5.361, 22.96], [4.788, 7.087, 20.36], [6.606, 8.181, 20.42], [6.585, 3.92, 24.494], [8.305, 3.144, 18.682], [3.379, 0.396, 20.911], [6.58, 6.726, 24.422], [1.334, 1.526, 22.488], [8.332, 2.772, 24.072], [4.768, 2.928, 15.078], [9.592, 0.088, 20.744], [10.081, 9.164, 24.481], [1.25, 0.553, 19.655], [1.116, 6.476, 16.897], [10.084, 0.111, 22.964], [4.358, 5.541, 15.631], [8.33, 6.767, 22.467], [6.395, 4.208, 15.503], [4.86, 3.524, 19.527], [6.721, 6.311, 16.186], [8.104, 7.366, 16.924], [2.984, 3.644, 17.321], [0.762, 7.443, 12.252], [1.943, 2.855, 14.656], [6.096, 4.149, 17.482], [2.903, 7.446, 16.983], [8.154, 0.575, 18.628], [4.676, 8.52, 18.791], [6.786, 2.93, 20.685], [2.781, 5.708, 12.081], [6.78, 4.299, 19.152], [7.722, 5.992, 18.688], [10.08, 8.197, 20.562], [10.292, 2.569, 20.596], [3.334, 3.976, 15.587], [7.609, 0.425, 12.818], [8.796, 8.473, 15.58], [1.32, 5.02, 15.539], [3.312, 1.388, 13.128], [4.407, 8.684, 15.448], [10.212, 9.778, 15.174], [10.138, 9.694, 19.15], [9.697, 6.394, 17.093], [2.682, 9.158, 15.907]]}, "run_times": ["melt and quench of 2 cells with the learned potential PET-MAD, 64 runs (170 atoms): 2,543 to 5,488 s each on 4 vCPUs (AMD EPYC, Intel Xeon).", "r²SCAN relaxation, 128 runs (170 atoms): 110 to 845 s each on 16 vCPUs (AMD EPYC, Intel Xeon).", "HSE06 single point, 4 runs (170 atoms): 463 to 545 s each on 16 vCPUs (AMD EPYC)."]}